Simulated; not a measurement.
{"property": "binding energies and charge levels of a defect pair", "host": "orthorhombic Si₂N₂O", "formula": "Si2N2O", "space_group": "Cmc2_1", "defect": "F on a site of O next to F on a site of O", "symbol": "F_O–F_O", "method": "The defects' values and the gaps are calculated by DFT, and not measured. The main ones are the hybrid HSE06's, with PBE0's and r²SCAN's beside them where those were obtained. The program is the DFT code, a plane-wave PAW code, at 420 eV, with one mean-value k-point in each supercell. In every functional the cell is held at r²SCAN's lattice, and the host's sites and the distances between them are r²SCAN's. At each charge r²SCAN relaxed many starts in the small cell (sites, bonds made or broken, spins and random moves), and the best of those in the main cell. HSE06 then relaxed the best few at the charges that might be stable, with further starts where a carrier might settle on one atom. PBE0, whose gap is wider, relaxed HSE06's lowest states again. Charged cells have Kumagai and Oba's correction (Phys. Rev. B 89, 195205), by our own code, with the static permittivity. Band edges are the perfect crystal's in the same functional, a hybrid's from a coarse mesh plus r²SCAN's change to a fine one, and they aren't shifted to the measured gap. As a check of the size, r²SCAN's lowest structures were relaxed again in the large cell. There is no spin–orbit coupling, dispersion term or vibrational energy. Each run's spin is collinear and fixed. Open shells with no net spin were tried only on dangling bonds in a covalent crystal, or where some moments had turned over by themselves. Holes on separate anions were mostly tried only with parallel spins, so their net spin is undecided.", "known_error": "Against 60 measured levels of pairs, most of them in Si and none a deep one in an oxide, this method's HSE06 missed by 0.09 eV on average and by at most 0.42, so close levels or spins may be in the wrong order, and 14 of the 60 came out metastable or at or beyond a band's edge. Against 18 measured binding energies HSE06 missed by 0.21 eV on average and by at most 0.74, nearly always binding too strongly. Other functionals' values weren't checked against measurements. Levels in wide-gap oxides and nitrides are probably less sure, since they move with the share of exact exchange. The large cell moved about 95% of r²SCAN's levels and bindings by 0.09 eV or less, though it tends to move a layered host's further. Searching 61 defects again, with three times the random moves, found a lower state in HSE06 for 5 of them, by 0.2 to 0.5 eV, and at 7 of 183 stable charges.", "definitions": "The two parts are nearest neighbours of their kinds of site, and an interstitial lies beside its partner or on an atom beside it. A binding energy is the separate parts' energy less the pair's, so it's positive where they attract. At a fixed charge the parts share it in the cheapest way that their counted states allow, which may leave a hole (h⁺) or an electron (e⁻) to the crystal. At a given Fermi level each has its own stable charge, and electrons come and go at that level. A neutral defect is the lowest of its neutral state and its charged ones with their carriers given to the crystal, at the band's edge or self-trapped. Each charge has the lowest sites, shape and spin that were found for it, so a level may join states on unlike sites. Levels are thermodynamic. Stable charges, structures and unlabelled values are HSE06's. A level at or just beyond an edge is of a localised state, and may lie inside the real gap, above all where HSE06's is too narrow. Another functional's values are for the same charges, from its own valence band, and may lie outside its own gap. They're left out where no such state was obtained in it, or its lowest isn't counted. A state isn't counted if a carrier has over 30% of its weight spread on the far half of the atoms, so shallow, hydrogen-like levels are missing, and such a donor or acceptor shows as charged across the gap. Nor is one in which the host breaks down at an extreme charge, by joining its anions with more holes than the parts bring or by further atoms leaving their sites, though most that have a milder charge's shape do count, as do most pairs with v_O at +2. Such states weren't searched in full. A state's energy is its cell's less the perfect cell's, with its electrons exchanged at the valence band's top and no reservoir for its atoms. Its nearest atoms are in Å from its middle. An atom's moment is the spin in its share of the cell, which can be a neighbour's dangling bond's. A small v is a vacancy.", "notes_with_values_in_HSE06_unless_they_name_another_method": ["Some of these results are doubtful; see the notes after them."], "band_gap_eV": {"HSE06": 6.61, "PBE0": 7.36, "r2SCAN": 5.61}, "binding_energies": {"at_fixed_charge": [{"reaction": "F_O(+1) + F_O(+1) → F_O–F_O(+2)", "binding_eV": {"HSE06": -0.47, "PBE0": -0.47, "r2SCAN": -0.47, "r2SCAN_in_the_large_cell": -0.46}}, {"reaction": "F_O(-1) + F_O(+1) → F_O–F_O(0)", "binding_eV": {"HSE06": 0.71, "PBE0": 0.71, "r2SCAN": 0.71, "r2SCAN_in_the_large_cell": 0.69}}, {"reaction": "F_O(-1) + F_O(-1) → F_O–F_O(-2)", "binding_eV": {"HSE06": -0.48, "PBE0": -0.48, "r2SCAN": -0.46, "r2SCAN_in_the_large_cell": -0.41}}], "by_fermi_level_in_HSE06": [{"fermi_level": "the valence band's top", "reaction": "F_O(+1) + F_O(+1) → F_O–F_O(+2)", "binding_eV": {"HSE06": -0.47}}, {"fermi_level": "mid-gap", "reaction": "F_O(+1) + F_O(+1) + 2 e⁻ → F_O–F_O(0)", "binding_eV": {"HSE06": -0.45}}, {"fermi_level": "the conduction band's bottom", "reaction": "F_O(-1) + F_O(-1) → F_O–F_O(-2)", "binding_eV": {"HSE06": -0.48}}], "between_neutral_defects_in_HSE06": {"binding_eV": {"HSE06": 1.96}, "with_their_carriers_in_the_crystal": []}}, "stable_charges_in_HSE06": [2, 0, -2], "charge_transition_levels": [{"transition": "(+2/0)", "above_valence_band_eV": {"HSE06": 3.29, "PBE0": 3.69, "r2SCAN": 2.58, "r2SCAN_in_the_large_cell": 2.59}, "below_conduction_band_in_HSE06_eV": 3.31}, {"transition": "(0/-2)", "above_valence_band_eV": {"HSE06": 4.48, "PBE0": 4.87, "r2SCAN": 3.75, "r2SCAN_in_the_large_cell": 3.72}, "below_conduction_band_in_HSE06_eV": 2.13}], "levels_of_metastable_charges_between": [{"transition": "(+2/+1)", "above_valence_band_eV": {"HSE06": 3.98, "r2SCAN": 3.25}, "below_conduction_band_in_HSE06_eV": 2.62}, {"transition": "(+1/0)", "above_valence_band_eV": {"HSE06": 2.61, "r2SCAN": 1.92}, "below_conduction_band_in_HSE06_eV": 4.0}, {"transition": "(0/-1)", "above_valence_band_eV": {"HSE06": 5.01, "r2SCAN": 4.19}, "below_conduction_band_in_HSE06_eV": 1.6}, {"transition": "(-1/-2)", "above_valence_band_eV": {"HSE06": 3.95, "r2SCAN": 3.32}, "below_conduction_band_in_HSE06_eV": 2.66}], "parts_alone": {"F_O": {"stable_charges_in_HSE06": [1, -1], "charge_transition_levels": [{"transition": "(+1/-1)", "above_valence_band_eV": {"HSE06": 3.88, "PBE0": 4.27, "r2SCAN": 3.17, "r2SCAN_in_the_large_cell": 3.17}, "below_conduction_band_in_HSE06_eV": 2.72}], "levels_of_metastable_charges_between": [{"transition": "(+1/0)", "above_valence_band_eV": {"HSE06": 4.51, "r2SCAN": 3.77}, "below_conduction_band_in_HSE06_eV": 2.1}, {"transition": "(0/-1)", "above_valence_band_eV": {"HSE06": 3.26, "r2SCAN": 2.57}, "below_conduction_band_in_HSE06_eV": 3.35}]}}, "states": [{"method": "HSE06", "charge": 2, "stable_for_fermi_levels_eV": [0.0, 3.29], "net_spin_μB": 0, "structure": "One F lies on a 2-fold site of O, with 2 Si at 1.78 to 1.79 Å. One F lies on a 2-fold site of O, with 2 Si at 1.78 to 1.79 Å. Those two atoms are 4.08 Å apart.", "energy_eV": {"HSE06": -483.567}, "of_which_Kumagai_Oba_correction_eV": 1.023, "nearest_atoms": ["F 0.00 -1.64 -1.21", "F 0.00 1.64 1.21", "Si 1.74 1.97 1.00", "Si -1.74 -1.97 -1.44", "Si 1.74 -1.97 -1.44", "Si -1.74 1.97 1.00"], "next_state_found": {"method": "HSE06", "higher_by_eV": {"HSE06": 0.21}, "net_spin_μB": 0, "structure": "One F lies on a 2-fold site of O, with 2 Si at 1.78 to 1.79 Å. One F lies on a 2-fold site of O, with 2 Si at 1.78 to 1.79 Å. Those two atoms are 3.25 Å apart."}}, {"method": "HSE06", "charge": 1, "stable_for_fermi_levels_eV": null, "net_spin_μB": 1, "structure": "One Si lies between the sites, with 3 N at 1.71 to 1.76 Å. One F lies on a 2-fold site of O, with 1 Si at 1.59 Å. One F lies on a 2-fold site of O, with 2 Si at 1.77 to 1.80 Å. A 4-fold site of Si is empty, 1.17 Å from the Si, 1.76 Å from the F and 3.28 Å from the F. Its largest moments, in μB, are 0.60 on Si.", "energy_eV": {"HSE06": -479.586}, "of_which_Kumagai_Oba_correction_eV": 0.242}, {"method": "HSE06", "charge": 0, "stable_for_fermi_levels_eV": [3.29, 4.48], "net_spin_μB": 0, "structure": "One F lies between the sites, with 1 Si at 1.73 Å. One F lies on a 2-fold site of O, with 2 Si at 1.76 to 1.82 Å. A 2-fold site of O is empty, 1.58 Å from the F and 3.34 Å from the F. Those two atoms are 4.86 Å apart. Of the host's other atoms, these have drawn together: Si–Si from 3.14 to 2.47 Å.", "energy_eV": {"HSE06": -476.978}, "of_which_Kumagai_Oba_correction_eV": 0, "nearest_atoms": ["F -0.21 1.65 -1.34", "F 0.12 -1.96 1.89", "Si -1.06 0.21 -0.88", "Si 1.39 -0.05 -0.79", "Si 1.83 -1.66 1.62", "Si -1.64 -1.61 1.57"], "next_state_found": {"method": "HSE06", "higher_by_eV": {"HSE06": 0.04}, "net_spin_μB": 0, "structure": "One F lies between the sites, with 1 Si at 1.78 Å. One F lies on a 2-fold site of O, with 2 Si at 1.77 to 1.78 Å. A 2-fold site of O is empty, 1.61 Å from the F and 4.15 Å from the F. Those two atoms are 2.60 Å apart. Of the host's other atoms, these have drawn together: Si–Si from 3.14 to 2.47 Å."}}, {"method": "HSE06", "charge": -1, "stable_for_fermi_levels_eV": null, "net_spin_μB": 1, "structure": "One F lies between the sites, with 2 Si at 1.88 to 1.92 Å and 1 F at 2.22 Å. One F lies between the sites, with 2 Si at 1.91 to 1.92 Å and 1 F at 2.22 Å. A 2-fold site of O is empty, 3.70 Å from the F and 4.20 Å from the F. A 2-fold site of O is empty, 1.27 Å from the F and 1.14 Å from the F. The two empty sites are 3.36 Å apart. Those two atoms are 2.22 Å apart. Of the host's other atoms, these have drawn together: Si–Si from 3.14 to 2.58 Å and Si–Si from 3.14 to 2.59 Å. Its largest moments, in μB, are 0.26 on Si and 0.25 on Si.", "energy_eV": {"HSE06": -471.973}, "of_which_Kumagai_Oba_correction_eV": 0.234}, {"method": "HSE06", "charge": -2, "stable_for_fermi_levels_eV": [4.48, 6.61], "net_spin_μB": 0, "structure": "One F lies between the sites, with 1 Si at 1.77 Å. One F lies between the sites, with 1 Si at 1.73 Å. A 2-fold site of O is empty, 2.52 Å from the F and 1.60 Å from the F. A 2-fold site of O is empty, 1.55 Å from the F and 3.85 Å from the F. The two empty sites are 4.00 Å apart. Those two atoms are 2.73 Å apart. Of the host's other atoms, these have drawn together: Si–Si from 3.14 to 2.48 Å and Si–Si from 3.14 to 2.47 Å.", "energy_eV": {"HSE06": -468.025}, "of_which_Kumagai_Oba_correction_eV": 0.957, "nearest_atoms": ["F -0.28 0.26 0.90", "F 0.30 -0.29 -1.71", "Si -1.15 1.75 1.31", "Si 1.13 -1.70 -1.14", "Si 1.30 1.99 1.38", "Si -1.33 -1.95 -1.03"], "next_state_found": {"method": "HSE06", "higher_by_eV": {"HSE06": 0.16}, "net_spin_μB": 0, "structure": "One F lies between the sites, with 1 Si at 1.75 Å. One F lies between the sites, with 2 Si at 1.84 to 2.39 Å. A 2-fold site of O is empty, 4.89 Å from the F and 1.44 Å from the F. A 2-fold site of O is empty, 1.60 Å from the F and 4.51 Å from the F. The two empty sites are 3.36 Å apart. Those two atoms are 5.95 Å apart. Of the host's other atoms, these have drawn together: Si–Si from 3.14 to 2.46 Å and Si–Si from 3.14 to 2.46 Å."}}, {"method": "HSE06", "charge": -3, "stable_for_fermi_levels_eV": null, "net_spin_μB": 1, "structure": "One F lies between the sites, with 1 Si at 1.79 Å. One F lies between the sites, with 1 Si at 1.73 Å. A 2-fold site of O is empty, 2.52 Å from the F and 1.61 Å from the F. A 2-fold site of O is empty, 1.58 Å from the F and 3.85 Å from the F. The two empty sites are 4.00 Å apart. Those two atoms are 2.79 Å apart. Of the host's other atoms, these have drawn together: Si–Si from 3.14 to 2.48 Å and Si–Si from 3.14 to 2.30 Å. Its largest moments, in μB, are 0.31 on Si and 0.21 on Si.", "energy_eV": {"HSE06": -461.083}, "of_which_Kumagai_Oba_correction_eV": 2.171}, {"method": "HSE06", "charge": -4, "stable_for_fermi_levels_eV": null, "net_spin_μB": 0, "structure": "One F lies between the sites, with 1 Si at 1.79 Å. One F lies between the sites, with 1 Si at 1.71 Å. A 2-fold site of O is empty, 1.49 Å from the F and 1.66 Å from the F. A 2-fold site of O is empty, 3.13 Å from the F and 3.60 Å from the F. The two empty sites are 4.00 Å apart. Those two atoms are 2.45 Å apart. Of the host's other atoms, these have drawn together: Si–Si from 3.14 to 2.39 Å, Si–Si from 2.94 to 2.39 Å and Si–Si from 3.14 to 2.39 Å.", "energy_eV": {"HSE06": -454.123}, "of_which_Kumagai_Oba_correction_eV": 3.669}], "search": {"charges_tried": [-4, -3, -2, -1, 0, 1, 2], "r2SCAN_relaxations_in_the_small_cell": 377, "r2SCAN_relaxations_in_the_main_cell": 57, "HSE06_relaxations": 29}, "host_crystal": {"lattice": "relaxed in r²SCAN", "primitive_cell_Å": ["0.0000 0.0000 4.8561", "4.4422 2.7507 0.0000", "-4.4422 2.7507 0.0000"], "atoms_Å": ["Si -2.8714 3.5795 4.8557", "Si 2.8714 1.9219 2.4276", "Si 2.8714 3.5795 4.8557", "Si -2.8714 1.9219 2.4276", "O 0.0000 1.1598 0.2482", "O 0.0000 4.3416 2.6763", "N -2.5025 3.4336 3.1812", "N 2.5025 2.0679 0.7531", "N 2.5025 3.4336 3.1812", "N -2.5025 2.0679 0.7531"], "static_permittivity_in_r2SCAN_xx_yy_zz": [5.3, 6.1, 6.4], "supercells": {"small": {"atoms": 80, "nearest_image_Å": 10.4}, "main": {"atoms": 160, "nearest_image_Å": 13.5, "matrix": [[-2, 2, 1], [-2, -2, -1], [0, -2, 1]], "k_point": [0.23, 0.27, -0.25]}, "large": {"atoms": 320, "nearest_image_Å": 17.2}}}, "notes_on_the_results": {"notes_with_values_in_HSE06_unless_they_name_another_method": ["F_O(0) has more of the host's atoms off their sites than at +1, so its further carriers may be held by the rearranged host as much as by the defect.", "As the cell gives it, F_O would also take the charge -2 within 0.3 eV of the conduction band. That isn't counted, as those electrons may be the host's own, and so may those of any level as near to that band."]}, "run_times": ["search of many r²SCAN relaxations, four at a time, in the small cell, 9 runs (80 atoms): 642 to 2,078 s each on 16 vCPUs (AMD EPYC, Intel Xeon).", "r²SCAN relaxation, in the main cell, 58 runs: 28 to 288 s each on 8 vCPUs (AMD EPYC, Intel Xeon).", "HSE06 band edges, in the primitive cell (10 atoms): 25 s on 32 vCPUs (AMD EPYC).", "r²SCAN band edges, in the primitive cell, 2 runs (10 atoms): 5 to 22 s each on 32 vCPUs (AMD EPYC).", "HSE06 relaxation, in the main cell, 30 runs: 5 to 26 s each on one H100.", "r²SCAN relaxation, in the large cell, 4 runs: 4 to 6 s each on one H100.", "PBE0 relaxation, in the main cell, 4 runs: 5 to 6 s each on one H100.", "PBE0 band edges, in the primitive cell (10 atoms): 18 s on 32 vCPUs (AMD EPYC)."]}